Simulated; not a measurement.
{"formula": "Ti5TaPt2", "space_group": "P-4m2", "property": "relaxed structure and formation energy", "method": {"name": "r²SCAN", "program": "our DFT code", "known_error": "On alloys and other crystals with few anions or none in our tests, it missed measured formation enthalpies by 0.05 eV per atom and volumes by 1.5% on average. Its competing phases and elements may have used one too. Put on one zero, their energies agreed within 0.13 meV per atom in nine of ten, but about one magnetic run in fifty ended in another state."}, "notes": ["A learned potential took the relaxation's first steps, and DFT finished it. No distortion of lower symmetry was looked for, except any that an order of spins or orbitals brings, so the crystal may be unstable against one.", "The values with spin–orbit coupling rest on a further run, with no atom moved and the spins started along c. All the others leave it out. In our tests on six compounds, our DFT code and VASP differed by 0.01 eV per atom on average in the coupling's effect on the formation energy.", "The hull is built from a list of measured and predicted phases of these elements, in the same method. Most of those were relaxed by a learned potential and then loosely by DFT, which in a few left the potential's cell as it was.", "In our tests the cohesive energies of 22 transition metals missed by 0.4 eV per atom on average, and a compound carries its elements' errors in proportion.", "The states at the Fermi level are averaged over about 0.1 eV.", "A label such as Ti1 counts that element's sites, in the structure's order.", "The formation energy is relative to ω-Ti (lower in r²SCAN than its usual form), bcc Ta and fcc Pt.", "Our list of phases has no other structure of this formula, so none was compared."], "caution": "Some of these results are doubtful; see the notes after them.", "structure": {"cell": {"a": 5.062, "c": 5.031}, "sites": [["Ti", "1a", 0, 0, 0], ["Ti", "4k", 0.2495, 0.5, 0.2464], ["Ta", "1d", 0, 0, 0.5], ["Pt", "2g", 0, 0.5, 0.7479]], "relaxed_in": "r²SCAN", "before_relaxation": {"source": "a calculated one from the Open Quantum Materials Database", "space_group": "P-4m2", "cell": {"a": 5.026, "c": 5.08}, "sites": [["Ti", "1a", 0, 0, 0], ["Ti", "4k", 0.2486, 0.5, 0.2466], ["Ta", "1d", 0, 0, 0.5], ["Pt", "2g", 0, 0.5, 0.7487]]}}, "values": {"formation_energy_eV_per_atom": -0.67, "energy_above_hull_meV_per_atom": 0, "cohesive_energy_eV_per_atom": 6.01, "band_gap_eV": 0.0, "states_at_fermi_level_per_eV_per_atom": 0.72, "unenhanced_sommerfeld_coefficient_mJ_per_K2_per_mol_of_atoms": 1.69, "density_g_per_cm3": 10.44, "volume_Å3_per_atom": 16.12, "magnetic_order": "antiferromagnetic", "kind_of_order_is_decided_in_this_method": true, "net_moment_μB_per_formula_unit": 0.0, "formation_energy_with_spin_orbit_eV_per_atom": -0.68, "band_gap_with_spin_orbit_eV": 0.0, "states_at_fermi_level_with_spin_orbit_per_eV_per_atom": 0.72, "dimensions_of_bonding": 3, "is_polar": false, "nearest_neighbours_Å": {"Ti–Ta": 2.52, "Ti–Ti": 2.53, "Ti–Pt": 2.81}, "neighbours": {"Ti1": "2 Ta at 2.52 Å (180° apart), 4 Pt at 2.83 Å and 8 Ti at 3.09 Å", "Ti2": "8 Ti (2 at 2.53 to 2.54 and 6 at 3.06 to 3.12 Å), 4 Pt (1 at 2.81, 1 at 2.82 and 2 at 2.83 Å) and 2 Ta at 3.10 Å", "Ta": "10 Ti (2 at 2.52 and 8 at 3.10 Å, the nearest two 180° apart) and 4 Pt at 2.82 Å", "Pt": "10 Ti (2 at 2.81, 2 at 2.82 and 6 at 2.83 Å) and 2 Ta at 2.82 Å [icosahedron]"}, "lowest_mixture_of_other_formulas": [{"formula": "Ti3Pt", "space_group": "Pm-3n", "share_of_atoms": 0.667, "formation_energy_eV_per_atom": -0.694, "structure_is_from": "the Materials Project"}, {"formula": "Ti3Ta3Pt2", "space_group": "R32", "share_of_atoms": 0.333, "formation_energy_eV_per_atom": -0.622, "structure_is_from": "OQMD"}], "energy_above_that_mixture_meV_per_atom": 0}, "notes_on_the_results": {"notes": ["The relaxed crystal is itself among the listed phases, one from OQMD.", "DFT often gives a metal weak moments that the real one lacks, so this one's may not be real."]}, "run_times": {"relaxation_and_ground_state": ["The learned potential PET-MAD, first guess at the structure, which DFT may not use (8 atoms): 16 s on 4 vCPUs (AMD EPYC).", "Our DFT code, r²SCAN single point, 15 runs: from 14 s (8 atoms, 250 k-points, light settings) to 44 s (8 atoms, 250 k-points, spin-polarised, light settings) on 4 vCPUs (AMD EPYC), summing to 7.4 min.", "Our DFT code, r²SCAN single point, 2 runs (spin-polarised): 20 s (8 atoms, 686 k-points) and 56 s (16 atoms, 7×7×7 k-mesh) on 16 vCPUs (AMD EPYC).", "Our DFT code, r²SCAN relaxation (8 atoms, 288 k-points, 6 steps): 22 s on 4 vCPUs (AMD EPYC).", "Our DFT code, r²SCAN relaxation, 3 runs (8 atoms, 288 k-points, spin-polarised): from 20 s (4 steps) to 29 s (5 steps) on 16 vCPUs (AMD EPYC), summing to 70 s.", "Our DFT code, r²SCAN single point with band energies (8 atoms, 686 k-points, bands at 280 k-points, spin-polarised): 31 s on 16 vCPUs (AMD EPYC).", "Our DFT code, r²SCAN single point with density of states (8 atoms, 128 k-points, 1,024-point k-mesh for the density of states, spin-polarised): 24 s on 16 vCPUs (AMD EPYC).", "Our DFT code, r²SCAN+SOC single point with density of states (8 atoms, 128 k-points, 1,024-point k-mesh for the density of states): 76 s on 16 vCPUs (AMD EPYC).", "Together these used 1.8 vCPU-hours."]}}